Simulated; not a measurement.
{"formula": "C13H15ClMoO3", "space_group": "P-1", "property": "effective masses", "method": {"name": "r²SCAN+rVV10 without spin–orbit coupling or phonons, as the bare bands' conductivity masses, averaged over each edge's carriers at 300 K", "program": "The DFT code and BoltzTraP2 26.3.1"}, "notes": ["A carrier's mass is the harmonic mean over directions.", "The distance to the next band is the least at one k-point, among the states within 0.1 eV of the edge.", "A density-of-states mass gives the effective density of states at 300 K, and can lie under the conductivity mass where a band isn't parabolic.", "Values are capped at 50 mₑ. A heavier mass is only rough, and the interpolation's noise can make it far too light.", "Coordinates of k are in the reciprocal axes of the conventional cell.", "The remaining notes are on the crystal's structure and ground state.", "In a crystal of molecules, the gap in r²SCAN+rVV10 was typically 35 to 45% narrower than by G₀W₀ in our tests."], "structure": {"cell": {"a": 6.666, "b": 8.034, "c": 14.298, "alpha": 101, "beta": 93.98, "gamma": 114.25}, "sites": [["Mo", "2i", 0.0705, 0.0572, 0.2622], ["H", "2i", -0.0031, 0.606, 0.1196], ["H", "2i", 0.0374, 0.7409, 0.032], ["H", "2i", 0.1236, 0.6092, 0.2711], ["H", "2i", 0.2168, 0.7626, 0.3878], ["H", "2i", 0.2355, 0.6604, 0.0645], ["H", "2i", 0.23, 0.0273, 0.0062], ["H", "2i", 0.2628, 0.5556, 0.7601], ["H", "2i", 0.3341, 0.2657, 0.0711], ["H", "2i", 0.3249, 0.8581, 0.5649], ["H", "2i", 0.4083, 0.7185, 0.3206], ["H", "2i", 0.412, 0.0929, 0.47], ["H", "2i", 0.3833, 0.5155, 0.6568], ["H", "2i", 0.4232, 0.6839, 0.5492], ["H", "2i", 0.5201, 0.1639, 0.0459], ["H", "2i", 0.4874, 0.4716, 0.2279], ["C", "2i", 0.0621, 0.0757, 0.6396], ["C", "2i", 0.0717, 0.2674, 0.3633], ["C", "2i", 0.121, 0.7159, 0.0924], ["C", "2i", 0.2283, 0.1323, 0.8107], ["C", "2i", 0.2447, 0.892, 0.1702], ["C", "2i", 0.2563, 0.7398, 0.3151], ["C", "2i", 0.2944, 0.9022, 0.2711], ["C", "2i", 0.3441, 0.0786, 0.1578], ["C", "2i", 0.3548, 0.1364, 0.065], ["C", "2i", 0.4233, 0.0965, 0.3206], ["C", "2i", 0.4208, 0.5866, 0.7331], ["C", "2i", 0.4495, 0.2063, 0.2509], ["C", "2i", 0.4742, 0.8342, 0.5753], ["O", "2i", 0.0865, 0.392, 0.4228], ["O", "2i", 0.1443, 0.1557, 0.5831], ["O", "2i", 0.3897, 0.2523, 0.8562], ["Cl", "2i", 0.0206, 0.7503, 0.8388]], "relaxed_in": "r²SCAN+rVV10", "starting_structure": "a measured one from the Crystallography Open Database"}, "values": {"electron_mass_mₑ": 22, "electron_masses_by_direction_mₑ": {"at 8° from a": 12, "at 13° from c": 26, "at 8° from the normal to the ac plane": "over 50"}, "electron_density_of_states_mass_mₑ": 13, "effective_density_of_conduction_states_at_300_K_per_cm3": 1.2e+21, "conduction_bottom_at": "zone-boundary point k = (0, 0.5, −0.5)", "distance_to_the_next_conduction_band_eV": 0.0, "hole_mass_mₑ": "over 50", "hole_masses_by_direction_mₑ": {"at 5° from a": "over 50", "at 18° from the normal to the ac plane": "over 50", "at 18° from c": "over 50"}, "hole_density_of_states_mass_mₑ": 27, "effective_density_of_valence_states_at_300_K_per_cm3": 3.5e+21, "valence_top_at": "zone-boundary point k = (0, 0, 0.5)", "distance_to_the_next_valence_band_eV": 0.0}, "ground_state": {"method": "r²SCAN+rVV10", "program": "dft", "energy_above_hull_meV_per_atom": 171, "magnetic_order": "none"}, "notes_on_the_results": {"notes": ["The conduction band comes within 0.02 eV of its bottom at a point near k = (0, 0.22, −0.56) too.", "Electrons, whose edge lies at the zone-boundary point k = (0, 0.5, −0.5): 11.5 mₑ at 8° from a, 26.2 at 13° from c and 110 at 8° from the normal to the ac plane, with a harmonic mean of 22.3. Their band comes within 0.02 eV of that edge at a point near k = (0, 0.22, −0.56), where the gap counts as direct. Their density-of-states mass, with all bands and valleys, is 13.5 mₑ. At the edge's own wavevector, the next band lies 0.08 eV higher. Among the states within 0.1 eV of the edge, that vertical distance falls to zero.", "The valence band comes within 0.02 eV of its top at a point near k = (0, 0.22, −0.56) too.", "Holes, whose edge lies at the zone-boundary point k = (0, 0, 0.5): 140 mₑ at 5° from a, 280 at 18° from the normal to the ac plane and 340 at 18° from c, with a harmonic mean of 220. Their band comes within 0.02 eV of that edge at a point near k = (0, 0.22, −0.56), where the gap counts as direct. Their density-of-states mass, with all bands and valleys, is 26.7 mₑ. At the edge's own wavevector, the next band lies 0.01 eV lower. Among the states within 0.1 eV of the edge, that vertical distance falls to zero.", "The interpolation failed our checks on a uniform k-mesh of 96 points, so these masses are from one of 224, with any finer points near the band edges.", "The remaining notes are on the crystal's structure and ground state.", "Its volume ends 5% smaller than in the measured structure from which it began. The calculation leaves out thermal and zero-point expansion."], "on_the_method": {"known_error": "We have no test on crystals of molecules or on bands as narrow as its electrons' and holes', whose masses depend strongly on the functional, and whose real carriers often hop as small polarons."}}, "run_times": {"this_property": ["r²SCAN+rVV10 single point with band energies, 11 runs (66 atoms, 18 k-points): from 8 s (bands at 2 k-points) to 70 s (bands at 492 k-points) on 16 vCPUs, summing to 7.5 min.", "BoltzTraP2, band interpolation and Boltzmann transport, 2 runs (66 atoms, 6 bands): 3 s (111 irreducible k-points) and 7 s (596 irreducible k-points) on 4 vCPUs (AMD EPYC).", "Together these used 2.0 vCPU-hours."]}}